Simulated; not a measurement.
{"formula": "Ti2MnFe", "space_group": "P4/mmm", "property": "relaxed structure and formation energy", "method": {"name": "r²SCAN", "program": "dft", "known_error": "On magnetic metals in our tests, it missed measured formation enthalpies by 0.08 eV per atom and volumes by 2% on average. Its competing phases and elements may have used any of our builds. Put on one zero, their energies agreed within 0.13 meV per atom in nine of ten, but about one magnetic run in fifty ended in another state."}, "notes": ["A learned potential took the relaxation's first steps, and DFT finished it. No distortion of lower symmetry was looked for, except any that an order of spins or orbitals brings, so the crystal may be unstable against one.", "The hull is built from a list of measured and predicted phases of these elements, in the same method. Most of those were relaxed by a learned potential and then loosely by DFT, which in a few left the potential's cell as it was.", "In our tests the cohesive energies of 22 transition metals missed by 0.4 eV per atom on average, and a compound carries its elements' errors in proportion.", "The states at the Fermi level are averaged over about 0.1 eV.", "The formation energy is relative to ω-Ti (lower in r²SCAN than its usual form), antiferromagnetic δ-Mn (lower in r²SCAN than its usual form) and ferromagnetic bcc Fe.", "r²SCAN puts the magnetic metals Cr, Fe and Co too low in energy beside many of their compounds, so one that has been made can seem unstable, most of all where that element is among its competing phases. In our tests, the formation energies of CoSb, Co₂P, Zr₂Co, HfCo₂, FeGe, FeSi and Cr₃Si lay about 0.1 to 0.2 eV per atom above measured ones, but those of Pt's alloys with Cr or Fe (CrPt₃, FePt, FePt₃ and Fe₃Pt) lay about as far below.", "r²SCAN can give a metal moments that are too large, or that the real one lacks, and can choose the wrong order."], "caution": "Some of these results are doubtful; see the notes after them.", "values": {"formation_energy_eV_per_atom": -0.16, "energy_above_hull_meV_per_atom": 18, "cohesive_energy_eV_per_atom": 4.48, "band_gap_eV": 0.0, "states_at_fermi_level_per_eV_per_atom": 0.61, "unenhanced_sommerfeld_coefficient_mJ_per_K2_per_mol_of_atoms": 1.44, "density_g_per_cm3": 6.58, "volume_Å3_per_atom": 13.03, "magnetic_order": "ferrimagnetic", "kind_of_order_is_decided_in_this_method": false, "net_moment_μB_per_formula_unit": 0.67, "dimensions_of_bonding": 3, "is_polar": false, "nearest_neighbours_Å": {"Ti–Fe": 2.57, "Ti–Mn": 2.57}, "neighbours": {"Ti": "4 Mn at 2.57 Å, 4 Fe at 2.57 Å and 6 Ti (2 at 2.96 and 4 at 2.97 Å)", "Mn": "8 Ti at 2.57 Å, 2 Mn at 2.96 Å and 4 Fe at 2.97 Å", "Fe": "8 Ti at 2.57 Å, 2 Fe at 2.96 Å and 4 Mn at 2.97 Å"}, "lowest_mixture_of_other_formulas": [{"formula": "Ti6MnFe5", "space_group": "Cmmm", "share_of_atoms": 0.6, "formation_energy_eV_per_atom": -0.215, "structure_is_from": "Alexandria"}, {"formula": "TiMn", "space_group": "Pm-3m", "share_of_atoms": 0.4, "formation_energy_eV_per_atom": -0.124, "structure_is_by_analogy": true}], "energy_above_that_mixture_meV_per_atom": 18}, "structure": {"cell": {"a": 4.197, "c": 2.959}, "sites": [["Ti", "2e", 0, 0.5, 0.5], ["Mn", "1a", 0, 0, 0], ["Fe", "1c", 0.5, 0.5, 0]], "relaxed_in": "r²SCAN", "before_relaxation": {"source": "a calculated one from the Open Quantum Materials Database", "space_group": "P4/mmm", "cell": {"a": 4.175, "c": 2.947}, "sites": [["Ti", "2e", 0, 0.5, 0.5], ["Mn", "1a", 0, 0, 0], ["Fe", "1c", 0.5, 0.5, 0]]}}, "notes_on_the_results": {"notes": ["Another structure of this formula, one from the Materials Project in space group Fm-3m, lies 6 meV per atom above the crystal.", "The magnetic order is undecided, since the lowest states are too close to rank with confidence."]}, "run_times": {"relaxation_and_ground_state": ["The learned potential PET-OMat, first guess at the structure, which DFT may not use (4 atoms): 11 s on 4 vCPUs (AMD EPYC).", "r²SCAN single point, 2 runs (4 atoms, spin-polarised): 11 s (160 k-points) and 23 s (784 k-points, light settings) on 4 vCPUs.", "r²SCAN relaxation, 2 runs (4 atoms, spin-polarised): 19 s (576 k-points, 8 steps) and 50 s (700 k-points, 13 steps) on 4 vCPUs (Intel Xeon).", "r²SCAN relaxation, 3 runs (spin-polarised): from 16 s (8 atoms, 350 k-points, 5 steps) to 41 s (4 atoms, 3,630 k-points, 13 steps) on 16 vCPUs (AMD EPYC), summing to 75 s.", "r²SCAN single point, 21 runs: from 5 s (4 atoms, 882 k-points, light settings) to 38 s (8 atoms, 792 k-points, spin-polarised) on 4 vCPUs, summing to 5.4 min.", "r²SCAN single point (8 atoms, 8×8×8 k-mesh, spin-polarised, light settings): 10 s on 16 vCPUs (AMD EPYC).", "r²SCAN single point with band energies (4 atoms, 3,872 k-points, bands at 354 k-points, spin-polarised): 30 s on 16 vCPUs (Intel Xeon).", "Together these used 60 vCPU-minutes."]}}